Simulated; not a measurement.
{"formula": "AlSe", "space_group": "P-6m2", "property": "infrared spectrum", "method": {"name": "r²SCAN+rVV10, from the harmonic vibrations at Γ and the Born charges, with the response to a field in r²SCAN", "program": "dft", "known_error": "In our tests of r²SCAN on 200 measured infrared and Raman lines of 41 crystals, half of the frequencies were within 1.6% and nine in ten within 7%, soft ones worst, but no intensity was compared with a measurement."}, "notes": ["By symmetry, the optical modes are 4A1′ + 4E″, seen in Raman spectra alone; 3A2″, seen in infrared spectra alone; and 3E′, seen in both Raman and infrared spectra.", "Only a few kinds of bond are examined in naming a mode's motion, so it may also stretch others.", "The lines are at their harmonic, transverse frequencies. Stability away from Γ wasn't calculated. Intensities are areas, averaged over directions and for a mole of the formula as it's written. A relative one has the largest as 100, and is null where symmetry forbids the line. Brackets give the direction of the field that is absorbed. Only the main shares of the kinetic energy are given.", "The remaining notes are on the crystal's structure and ground state.", "The gap in r²SCAN+rVV10 is typically 20 to 30% too narrow, by our tests."], "structure": {"cell": {"a": 3.747, "c": 16.442}, "sites": [["Al", "2g", 0, 0, 0.0784], ["Al", "2h", "1/3", "2/3", 0.4216], ["Se", "2g", 0, 0, 0.352], ["Se", "2i", "2/3", "1/3", 0.148]], "relaxed_in": "r²SCAN+rVV10", "starting_structure": "a calculated one from the Alexandria database"}, "values": {"infrared_active_lines": 6, "strongest_line_cm-1": 298, "its_intensity_km_per_mol": 341, "total_intensity_km_per_mol": 466, "highest_polar_longitudinal_frequency_cm-1": 350, "lines": [{"frequency_cm-1": 21, "symmetry": "E′ (⊥ c)", "relative_intensity": 0, "raman_active": true, "kinetic_energy": "Se 74%, Al 26%"}, {"frequency_cm-1": 41, "symmetry": "A2″ (∥ c)", "relative_intensity": 0, "raman_active": false, "kinetic_energy": "Se 74%, Al 26%"}, {"frequency_cm-1": 63, "symmetry": "E″", "relative_intensity": null, "raman_active": true, "kinetic_energy": "Se 78%, Al 22%"}, {"frequency_cm-1": 66, "symmetry": "E″", "relative_intensity": null, "raman_active": true, "kinetic_energy": "Se 78%, Al 22%"}, {"frequency_cm-1": 129, "symmetry": "A1′", "relative_intensity": null, "raman_active": true, "kinetic_energy": "Se 94%"}, {"frequency_cm-1": 135, "symmetry": "A1′", "relative_intensity": null, "raman_active": true, "kinetic_energy": "Se 94%"}, {"frequency_cm-1": 298, "symmetry": "E′ (⊥ c)", "relative_intensity": 100, "raman_active": true, "kinetic_energy": "Al 75%, Se 25%", "motion": "stretches Al–Se"}, {"frequency_cm-1": 299, "symmetry": "E′ (⊥ c)", "relative_intensity": 24, "raman_active": true, "kinetic_energy": "Al 74%, Se 26%", "motion": "stretches Al–Se"}, {"frequency_cm-1": 301, "symmetry": "E″", "relative_intensity": null, "raman_active": true, "kinetic_energy": "Al 78%, Se 22%", "motion": "stretches Al–Se"}, {"frequency_cm-1": 301, "symmetry": "E″", "relative_intensity": null, "raman_active": true, "kinetic_energy": "Al 78%, Se 22%", "motion": "stretches Al–Se"}, {"frequency_cm-1": 321, "symmetry": "A2″ (∥ c)", "relative_intensity": 12, "raman_active": false, "kinetic_energy": "Al 75%, Se 25%"}, {"frequency_cm-1": 333, "symmetry": "A2″ (∥ c)", "relative_intensity": 0, "raman_active": false, "kinetic_energy": "Al 74%, Se 26%"}, {"frequency_cm-1": 461, "symmetry": "A1′", "relative_intensity": null, "raman_active": true, "kinetic_energy": "Al 94%"}, {"frequency_cm-1": 461, "symmetry": "A1′", "relative_intensity": null, "raman_active": true, "kinetic_energy": "Al 94%"}]}, "ground_state": {"method": "r²SCAN+rVV10", "program": "dft", "energy_above_hull_meV_per_atom": 11, "magnetic_order": "none"}, "notes_on_the_results": {"notes": ["The Born charges, as means over directions and each element's atoms, are 1.70 for Al and −1.70 for Se. A line's dipole needn't follow from the mean Born charges, since their principal values run from 0.92 to 2.09 for Al and from −2.09 to −0.92 for Se."]}, "run_times": {"this_property": ["r²SCAN+rVV10 finite-difference Γ-point phonons with their ground state (8 atoms, 98 k-points): 49 s on 16 vCPUs (Intel Xeon).", "r²SCAN DFPT permittivity and Born charges with their ground state (8 atoms, 98 k-points, further k-points of its own for the field's response): 34 s on 4 vCPUs (AMD EPYC).", "Together these used 15 vCPU-minutes."]}}